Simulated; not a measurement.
{"material": "amorphous Fe₄₁P₂₂Zr₁₉Co₁₈", "nominal_atomic_percent": {"Co": 18.0, "Fe": 41.0, "P": 22.0, "Zr": 19.0}, "how_its_cells_were_made": "The learned potential PET-OMat-S 1.0 cooled 4 melts of about 100 atoms (starting temperature 1900 to 2000 K) at 20 to 22 K/ps, with its pressure corrected to DFT's, to 45% of their starting temperature, and then to 300 K in a few ps. VASP, in r²SCAN at one k-point, with collinear spin from a ferromagnetic start, then relaxed each glass's atoms and volume at 0 K. So fast a quench leaves more disorder than a real glass has, and the composition may really crystallise or unmix.", "cell": "Number 4 of 4. One cell's values scatter about the glass's.", "atoms_in_the_cell": {"Co": 18, "Fe": 41, "P": 22, "Zr": 19}, "structure": {"method": "A learned potential's quench, relaxed in r²SCAN by VASP.", "cubic_cell_side_angstrom": 11.087, "positions_angstrom": {"Co": [[6.57, 9.44, 3.83], [1.57, 4.67, 9.98], [0.08, 10.58, 9.42], [5.22, 5.89, 2.36], [6.85, 7.77, 5.77], [5.91, 5.48, 4.82], [1.06, 0.13, 0.6], [9.31, 7.23, 6.56], [1.25, 2.64, 0.03], [6.87, 7.22, 3.4], [5.79, 9.86, 6.01], [10.39, 3.86, 10.48], [4.71, 1.1, 10.66], [8.85, 10.79, 2.89], [6.26, 4.28, 0.78], [3.13, 7.16, 1.71], [2.08, 5.27, 3.53], [2.41, 5.83, 6.41]], "Fe": [[8.37, 0.95, 0.26], [8.32, 5.71, 4.97], [1.89, 9.6, 3.02], [5.25, 10.2, 8.33], [1.47, 6.9, 8.82], [8.8, 4.56, 0.97], [9.73, 10.01, 0.47], [2.96, 2.75, 4.12], [8.17, 10.57, 5.31], [9.57, 7.38, 0.51], [6.8, 0.57, 9.52], [2.05, 1.71, 7.07], [10.39, 1.4, 10.3], [10.5, 8.31, 2.61], [7.68, 9.58, 7.52], [3.74, 8.33, 9.94], [9.05, 6.4, 2.7], [1.32, 3.6, 5.76], [8.09, 8.71, 1.97], [10.13, 3.13, 5.36], [4.44, 1.51, 2.34], [9.38, 4.01, 3.3], [5.36, 8.42, 1.64], [4.37, 10.6, 3.7], [6.7, 0.88, 3.97], [3.82, 0.26, 6.39], [5.81, 7.85, 8.11], [0.64, 8.56, 5.11], [1.92, 1.19, 2.61], [5.53, 3.36, 3.28], [0.61, 2.48, 8.75], [8.9, 8.33, 4.45], [7.38, 3.38, 4.91], [7.21, 6.55, 0.99], [3.11, 2.84, 9.43], [1.12, 10.51, 7.04], [3.5, 10.16, 1.36], [8.65, 6.0, 9.79], [5.53, 3.26, 9.37], [4.93, 6.61, 0.1], [7.61, 2.49, 2.22]], "P": [[2.03, 4.11, 7.85], [4.03, 4.82, 3.93], [4.76, 6.39, 6.46], [4.8, 1.61, 4.78], [2.65, 6.34, 10.85], [6.4, 2.21, 0.26], [8.84, 1.6, 4.17], [10.88, 6.1, 10.16], [9.99, 9.6, 6.29], [4.98, 10.01, 10.65], [11.06, 10.51, 2.33], [7.21, 4.87, 2.89], [1.54, 9.02, 8.91], [1.41, 7.37, 3.06], [6.48, 5.46, 9.95], [2.52, 9.97, 5.14], [8.84, 10.64, 9.5], [0.77, 3.4, 3.53], [0.62, 7.1, 6.81], [4.56, 1.45, 8.29], [8.53, 3.25, 6.96], [2.89, 1.42, 0.61]], "Zr": [[2.62, 0.08, 9.42], [3.99, 7.64, 4.17], [8.19, 3.18, 9.57], [10.04, 8.29, 8.82], [4.04, 5.56, 8.83], [3.29, 8.49, 7.15], [6.66, 1.38, 6.82], [0.37, 0.7, 4.74], [10.37, 1.99, 1.83], [10.51, 4.92, 7.72], [7.18, 8.69, 10.31], [9.83, 0.96, 7.42], [1.12, 8.54, 0.37], [6.43, 10.93, 1.55], [0.4, 5.3, 1.52], [7.08, 5.37, 7.38], [3.53, 4.05, 1.08], [10.95, 5.89, 4.66], [4.31, 3.58, 6.45]]}}, "density": {"method": "The volume that VASP's r²SCAN gave after the learned potential's quench.", "known_error": "Against 31 measured amorphous metals it was 3% high on average, and its root-mean-square error in a change was 9%.", "g_per_cm3": 7.02}}